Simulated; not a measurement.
{"formula": "RbNaAg2Se2", "space_group": "P-3m1", "property": "spin–orbit splittings at the band edges", "method": {"name": "r²SCAN with spin–orbit coupling", "program": "dft", "known_error": "In our tests on 11 semiconductors with no atom heavier than tellurium, r²SCAN's split-off energies were typically 5% under the measured ones (in Carrier and Wei, arXiv:cond-mat/0403409), while its gaps are usually too narrow, and its spin splittings have had only one test against measurement (Sakano et al., arXiv:1205.3005)."}, "notes": ["The bands, and so the gap, were made self-consistent with spin–orbit coupling, with no atom moved.", "The crystal has an inversion, which with time reversal keeps every level twofold, so no band's spins are split.", "The remaining notes are on the crystal's structure and ground state.", "r²SCAN+rVV10 puts Cu's and Ag's filled d levels too high, so such a compound's gap is typically 0.6 to 1.1 eV too narrow, and can close."], "values": {"r²SCAN_gap_without_the_coupling_eV": 0.56, "r²SCAN_gap_with_the_coupling_eV": 0.53, "valence_top_at": "Γ", "conduction_bottom_at": "Γ", "valence_spin_splitting_meV": 0, "valence_spin_splitting_coefficient_α_eV_Å": 0, "conduction_spin_splitting_meV": 0, "conduction_spin_splitting_coefficient_α_eV_Å": 0}, "structure": {"cell": {"a": 4.544, "c": 8.319}, "sites": [["Rb", "1a", 0, 0, 0], ["Na", "1b", 0, 0, 0.5], ["Ag", "2d", "1/3", "2/3", 0.3127], ["Se", "2d", "1/3", "2/3", 0.7159]], "relaxed_in": "r²SCAN+rVV10", "starting_structure": "a calculated one from the Alexandria database"}, "ground_state": {"method": "r²SCAN+rVV10", "program": "dft", "energy_above_hull_meV_per_atom": 21, "magnetic_order": "none"}, "notes_on_the_results": {"notes": ["Without the coupling, neither edge is a threefold level that lies clear of the other bands, so no split-off energy is given."]}, "run_times": {"this_property": ["r²SCAN single point, 2 runs (6 atoms): 6 s (75 k-points) and 11 s (320 k-points) on 4 vCPUs (Intel Xeon).", "r²SCAN single point with band energies, 2 runs (6 atoms, 196 k-points): 8 s (bands at 13 k-points) and 17 s (bands at 117 k-points) on 4 vCPUs (Intel Xeon).", "r²SCAN+SOC single point with band energies (6 atoms, 144 k-points, with a search for the band edges over many further k-points): 5 s on 16 vCPUs (AMD EPYC).", "Together these used 4.1 vCPU-minutes."]}}